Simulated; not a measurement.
{"material": "Ge/ZnS₀.₆₈₇₅Te₀.₃₁₂₅ on Ge(110)", "family": "junctions between semiconductors of different families", "design": {"substrate": "Ge", "face": "110", "first": "Ge", "second": "ZnS0.6875Te0.3125"}, "junction": "Ge/ZnS₀.₆₈₇₅Te₀.₃₁₂₅ on Ge(110)", "substrate": "Ge", "face": "110", "method": "VASP. Each layer is strained to the substrate's lattice and relaxed in r²SCAN+rVV10. Its band edges are HSE06's, plus the shift that spin–orbit coupling gives the valence edge in r²SCAN. A superlattice of the two, relaxed in r²SCAN, lines them up. An alloy's conduction edge is the centre of its lowest unfolded valley. Its valence edge comes from the centre of its cell's three top levels, split again by the standard three-band formula, with its parents' calculated splitting under this strain and the cell's own strength of spin–orbit coupling.", "check_against_measurements": {"summary": "Against 14 measured junctions between families, the barrier for holes missed by 0.38 eV on average and by up to 0.75. Ten have germanium or its tin alloy as one side, six of them from one laboratory, and all ten steps came out too large in size. Only two join a III–V to a II–VI, and both came out about 0.2 eV too small. The other two, with silicon and copper chloride, came out 0.6 eV too small, and silicon-rich layers were left out of these rules after that was seen. Ten were measured on (001), where the offset depends on the interface's make-up, and all were calculated on (110). Barriers for electrons missed by 0.34 on average, their changes were no better than predicting none, and the gaps weren't scored.", "properties": {"barrier for holes": {"bar": "missed, with values 0.38 eV off on average against a bar of 0.34, though its error in a change is 0.17 where predicting no change has 0.49", "least_change_taken_as_resolved": "0.65 eV"}}, "failed": {"barrier for electrons": "an error in a change of 0.34 eV, against a bar of 0.17 and 0.33 for predicting no change"}}, "limits": "The atoms are at rest and the interfaces abrupt. Each layer is taken as coherent and uniform, whether or not it could be grown so. This method's gaps are mostly too small, by up to about 0.3 eV in cubic III–V compounds, 0.5 in cubic II–VI ones and 0.9 in ZnO, so it can close a narrow gap that is really open. Real interfaces between families mix and dope each other, which is left out. Against the centre of the top levels in cells of 256 atoms, in r²SCAN without spin–orbit coupling, an alloy's valence edge was mostly within 0.04 eV, but up to 0.12 too low in alloys of very unlike anions, whose highest, partly localised level lay up to 0.18 above it. The small cell also mixes the valleys, so the conduction edge can lie 0.3 eV above the cell's lowest level, and is then uncertain by about 0.1.", "definition": "A barrier is the step in energy that a carrier meets in passing from the first layer into the second, as the mean of the superlattice's two interfaces. For electrons it is the second layer's conduction edge less the first's, and for holes the first layer's valence edge less the second's.", "barriers_eV": {"HSE06": {"electrons": 0.068, "holes": 1.198}, "HSE06 with spin–orbit coupling": {"electrons": 0.068, "holes": 1.17}}, "alignment_as_calculated": "of type I, with both carriers in the first layer, though its smaller barrier is near enough to zero for the method's error to change the type", "first_layer": {"material": "Ge", "cell": "four atoms", "unstrained_a_by_Vegards_law_A": 5.65, "mean_strain_in_plane_percent": 0.0, "strain_along_growth_axis_percent": -0.0, "mean_tensile_stress_in_plane_GPa": -0.1, "mean_bond_lengths_A": {"Ge–Ge": 2.447}, "band_gap_eV": {"HSE06": 0.812, "HSE06 with spin–orbit coupling": 0.716}, "HSE06_valleys_above_conduction_edge_eV": {"L": [-0.0, -0.0, 0.0, 0.0], "Γ": [0.09], "Δ": [0.24, 0.24, 0.24], "X": [0.44, 0.44, 0.44]}, "r2SCAN_splitting_of_top_two_valence_bands_eV": 0.0, "structure_before_relaxing": {"cell_A": [[3.995, 0.0, 0.0], [0.0, 5.65, 0.0], [0.0, 0.0, 3.995]], "symbols": ["Ge", "Ge", "Ge", "Ge"], "positions_A": [[0.0, 0.0, 0.999], [0.0, 1.412, 2.996], [1.998, 2.825, 2.996], [1.998, 4.238, 0.999]]}, "structure_after_relaxing": {"cell_A": [[3.995, 0.0, 0.0], [0.0, 5.65, 0.0], [0.0, 0.0, 3.995]], "symbols": ["Ge", "Ge", "Ge", "Ge"], "positions_A": [[0.0, 0.0, 0.999], [0.0, 1.412, 2.996], [1.998, 2.825, 2.996], [1.998, 4.238, 0.999]]}}, "second_layer": {"material": "ZnS0.6875Te0.3125", "cell": "one special quasirandom structure of 32 atoms", "unstrained_a_by_Vegards_law_A": 5.595, "mean_strain_in_plane_percent": 0.98, "strain_along_growth_axis_percent": -0.52, "mean_tensile_stress_in_plane_GPa": 1.4, "mean_bond_lengths_A": {"Zn–S": 2.37, "Zn–Te": 2.593}, "band_gap_eV": {"HSE06": 2.078, "HSE06 with spin–orbit coupling": 1.955}, "HSE06_valleys_above_conduction_edge_eV": {"Γ": [0.0], "L": [1.08, 1.08, 1.19, 1.2], "X": [1.21, 1.22, 1.21], "Δ": [1.33, 1.33, 1.32]}, "splitting_of_top_two_valence_bands_from_its_parents_under_this_strain_eV": 0.069, "small_cells_own_highest_level_above_the_valence_edge_eV": 0.155, "structure_before_relaxing": {"cell_A": [[7.99, 0.0, 0.0], [0.0, 11.3, 0.0], [0.0, 0.0, 7.866]], "symbols": ["Zn", "S", "Zn", "S", "Zn", "Te", "Zn", "S", "Zn", "S", "Zn", "S", "Zn", "S", "Zn", "Te", "Zn", "S", "Zn", "S", "Zn", "S", "Zn", "S", "Zn", "S", "Zn", "Te", "Zn", "Te", "Zn", "Te"], "positions_A": [[0.0, 0.0, 0.983], [0.0, 1.412, 2.95], [1.998, 2.825, 2.95], [1.998, 4.238, 0.983], [0.0, 0.0, 4.916], [0.0, 1.412, 6.883], [1.998, 2.825, 6.883], [1.998, 4.238, 4.916], [0.0, 5.65, 0.983], [0.0, 7.062, 2.95], [1.998, 8.475, 2.95], [1.998, 9.888, 0.983], [0.0, 5.65, 4.916], [0.0, 7.062, 6.883], [1.998, 8.475, 6.883], [1.998, 9.888, 4.916], [3.995, 0.0, 0.983], [3.995, 1.412, 2.95], [5.993, 2.825, 2.95], [5.993, 4.238, 0.983], [3.995, 0.0, 4.916], [3.995, 1.412, 6.883], [5.993, 2.825, 6.883], [5.993, 4.238, 4.916], [3.995, 5.65, 0.983], [3.995, 7.062, 2.95], [5.993, 8.475, 2.95], [5.993, 9.888, 0.983], [3.995, 5.65, 4.916], [3.995, 7.062, 6.883], [5.993, 8.475, 6.883], [5.993, 9.888, 4.916]]}, "structure_after_relaxing": {"cell_A": [[7.99, 0.0, 0.0], [0.0, 11.3, 0.0], [0.0, 0.0, 7.872]], "symbols": ["Zn", "S", "Zn", "S", "Zn", "Te", "Zn", "S", "Zn", "S", "Zn", "S", "Zn", "S", "Zn", "Te", "Zn", "S", "Zn", "S", "Zn", "S", "Zn", "S", "Zn", "S", "Zn", "Te", "Zn", "Te", "Zn", "Te"], "positions_A": [[0.147, 0.015, 1.149], [0.018, 1.575, 2.894], [1.983, 2.872, 2.947], [1.997, 4.245, 1.034], [-0.013, 0.177, 4.717], [0.013, 1.537, 6.908], [2.125, 3.032, 6.887], [1.991, 4.241, 4.866], [0.007, 5.56, 1.006], [0.024, 6.932, 2.934], [2.013, 8.299, 2.829], [2.008, 9.892, 1.052], [0.023, 5.59, 4.906], [0.059, 6.908, 6.916], [1.851, 8.472, 7.05], [1.997, 9.896, 4.885], [3.858, 0.14, 0.998], [3.969, 1.556, 2.931], [5.999, 2.846, 2.929], [5.999, 4.244, 1.033], [3.976, 0.288, 4.936], [3.966, 1.573, 6.927], [5.853, 2.996, 6.902], [5.994, 4.242, 4.868], [4.001, 5.466, 1.128], [3.96, 6.925, 2.925], [5.967, 8.145, 2.943], [5.983, 9.89, 1.031], [3.974, 5.492, 4.76], [3.979, 6.957, 6.898], [6.193, 8.305, 6.888], [5.969, 9.891, 4.87]]}}, "superlattice_before_relaxing": {"cell_A": [[7.99, 0.0, 0.0], [0.0, 11.3, 0.0], [0.0, 0.0, 31.724]], "symbols": ["Ge", "Ge", "Ge", "Ge", "Ge", "Ge", "Ge", "Ge", "Ge", "Ge", "Ge", "Ge", "Ge", "Ge", "Ge", "Ge", "Ge", "Ge", "Ge", "Ge", "Ge", "Ge", "Ge", "Ge", "Ge", "Ge", "Ge", "Ge", "Ge", "Ge", "Ge", "Ge", "Ge", "Ge", "Ge", "Ge", "Ge", "Ge", "Ge", "Ge", "Ge", "Ge", "Ge", "Ge", "Ge", "Ge", "Ge", "Ge", "Ge", "Ge", "Ge", "Ge", "Ge", "Ge", "Ge", "Ge", "Ge", "Ge", "Ge", "Ge", "Ge", "Ge", "Ge", "Ge", "Zn", "S", "Zn", "S", "Zn", "Te", "Zn", "S", "Zn", "S", "Zn", "S", "Zn", "S", "Zn", "Te", "Zn", "S", "Zn", "S", "Zn", "S", "Zn", "S", "Zn", "S", "Zn", "Te", "Zn", "Te", "Zn", "Te", "Zn", "S", "Zn", "S", "Zn", "Te", "Zn", "S", "Zn", "S", "Zn", "S", "Zn", "S", "Zn", "Te", "Zn", "S", "Zn", "S", "Zn", "S", "Zn", "S", "Zn", "S", "Zn", "Te", "Zn", "Te", "Zn", "Te"], "positions_A": [[7.99, 0.0, 0.999], [7.99, 1.412, 2.996], [1.998, 2.825, 2.996], [1.998, 4.238, 0.999], [7.99, 0.0, 4.994], [7.99, 1.412, 6.992], [1.998, 2.825, 6.992], [1.998, 4.238, 4.994], [7.99, 0.0, 8.989], [7.99, 1.412, 10.987], [1.998, 2.825, 10.987], [1.998, 4.238, 8.989], [7.99, 0.0, 12.984], [7.99, 1.412, 14.982], [1.998, 2.825, 14.982], [1.998, 4.238, 12.984], [7.99, 5.65, 0.999], [7.99, 7.062, 2.996], [1.998, 8.475, 2.996], [1.998, 9.888, 0.999], [7.99, 5.65, 4.994], [7.99, 7.062, 6.992], [1.998, 8.475, 6.992], [1.998, 9.888, 4.994], [7.99, 5.65, 8.989], [7.99, 7.062, 10.987], [1.998, 8.475, 10.987], [1.998, 9.888, 8.989], [7.99, 5.65, 12.984], [7.99, 7.062, 14.982], [1.998, 8.475, 14.982], [1.998, 9.888, 12.984], [3.995, 0.0, 0.999], [3.995, 1.412, 2.996], [5.993, 2.825, 2.996], [5.993, 4.238, 0.999], [3.995, 0.0, 4.994], [3.995, 1.412, 6.992], [5.993, 2.825, 6.992], [5.993, 4.238, 4.994], [3.995, 0.0, 8.989], [3.995, 1.412, 10.987], [5.993, 2.825, 10.987], [5.993, 4.238, 8.989], [3.995, 0.0, 12.984], [3.995, 1.412, 14.982], [5.993, 2.825, 14.982], [5.993, 4.238, 12.984], [3.995, 5.65, 0.999], [3.995, 7.062, 2.996], [5.993, 8.475, 2.996], [5.993, 9.888, 0.999], [3.995, 5.65, 4.994], [3.995, 7.062, 6.992], [5.993, 8.475, 6.992], [5.993, 9.888, 4.994], [3.995, 5.65, 8.989], [3.995, 7.062, 10.987], [5.993, 8.475, 10.987], [5.993, 9.888, 8.989], [3.995, 5.65, 12.984], [3.995, 7.062, 14.982], [5.993, 8.475, 14.982], [5.993, 9.888, 12.984], [0.147, 0.015, 17.13], [0.018, 1.575, 18.875], [1.983, 2.872, 18.928], [1.997, 4.245, 17.015], [7.977, 0.177, 20.698], [0.013, 1.537, 22.889], [2.125, 3.032, 22.868], [1.991, 4.241, 20.846], [0.007, 5.56, 16.987], [0.024, 6.932, 18.914], [2.013, 8.299, 18.81], [2.008, 9.892, 17.033], [0.023, 5.59, 20.887], [0.059, 6.908, 22.897], [1.851, 8.472, 23.031], [1.997, 9.896, 20.865], [3.858, 0.14, 16.979], [3.969, 1.556, 18.912], [5.999, 2.846, 18.91], [5.999, 4.244, 17.014], [3.976, 0.288, 20.916], [3.966, 1.573, 22.907], [5.853, 2.996, 22.882], [5.994, 4.242, 20.848], [4.001, 5.466, 17.108], [3.96, 6.925, 18.906], [5.967, 8.145, 18.924], [5.983, 9.89, 17.011], [3.974, 5.492, 20.74], [3.979, 6.957, 22.878], [6.193, 8.305, 22.869], [5.969, 9.891, 20.851], [0.147, 0.015, 25.001], [0.018, 1.575, 26.746], [1.983, 2.872, 26.799], [1.997, 4.245, 24.886], [7.977, 0.177, 28.569], [0.013, 1.537, 30.76], [2.125, 3.032, 30.74], [1.991, 4.241, 28.718], [0.007, 5.56, 24.858], [0.024, 6.932, 26.786], [2.013, 8.299, 26.681], [2.008, 9.892, 24.905], [0.023, 5.59, 28.759], [0.059, 6.908, 30.768], [1.851, 8.472, 30.903], [1.997, 9.896, 28.737], [3.858, 0.14, 24.851], [3.969, 1.556, 26.783], [5.999, 2.846, 26.781], [5.999, 4.244, 24.885], [3.976, 0.288, 28.788], [3.966, 1.573, 30.779], [5.853, 2.996, 30.754], [5.994, 4.242, 28.72], [4.001, 5.466, 24.98], [3.96, 6.925, 26.777], [5.967, 8.145, 26.795], [5.983, 9.89, 24.883], [3.974, 5.492, 28.612], [3.979, 6.957, 30.75], [6.193, 8.305, 30.741], [5.969, 9.891, 28.722]]}, "superlattice_after_relaxing": {"cell_A": [[7.99, 0.0, 0.0], [0.0, 11.3, 0.0], [0.0, 0.0, 31.724]], "symbols": ["Ge", "Ge", "Ge", "Ge", "Ge", "Ge", "Ge", "Ge", "Ge", "Ge", "Ge", "Ge", "Ge", "Ge", "Ge", "Ge", "Ge", "Ge", "Ge", "Ge", "Ge", "Ge", "Ge", "Ge", "Ge", "Ge", "Ge", "Ge", "Ge", "Ge", "Ge", "Ge", "Ge", "Ge", "Ge", "Ge", "Ge", "Ge", "Ge", "Ge", "Ge", "Ge", "Ge", "Ge", "Ge", "Ge", "Ge", "Ge", "Ge", "Ge", "Ge", "Ge", "Ge", "Ge", "Ge", "Ge", "Ge", "Ge", "Ge", "Ge", "Ge", "Ge", "Ge", "Ge", "Zn", "S", "Zn", "S", "Zn", "Te", "Zn", "S", "Zn", "S", "Zn", "S", "Zn", "S", "Zn", "Te", "Zn", "S", "Zn", "S", "Zn", "S", "Zn", "S", "Zn", "S", "Zn", "Te", "Zn", "Te", "Zn", "Te", "Zn", "S", "Zn", "S", "Zn", "Te", "Zn", "S", "Zn", "S", "Zn", "S", "Zn", "S", "Zn", "Te", "Zn", "S", "Zn", "S", "Zn", "S", "Zn", "S", "Zn", "S", "Zn", "Te", "Zn", "Te", "Zn", "Te"], "positions_A": [[7.986, 0.025, 1.203], [7.988, 1.57, 3.078], [1.988, 2.97, 3.019], [2.02, 4.288, 0.968], [7.989, 0.148, 5.062], [7.993, 1.575, 7.039], [1.997, 2.986, 7.028], [1.998, 4.381, 5.018], [7.992, 0.15, 9.02], [7.989, 1.553, 11.014], [2.001, 2.954, 11.026], [2.001, 4.385, 9.035], [7.994, 0.176, 13.022], [8.028, 1.473, 15.091], [2.001, 2.911, 14.932], [2.003, 4.41, 12.996], [7.987, 5.672, 1.057], [7.986, 7.249, 2.967], [2.002, 8.667, 3.045], [1.97, 9.93, 0.953], [7.991, 5.799, 4.968], [7.993, 7.202, 6.989], [2.0, 8.619, 7.047], [1.995, 10.04, 5.059], [7.994, 5.8, 9.002], [7.988, 7.217, 10.999], [2.003, 8.626, 11.048], [2.0, 10.037, 9.042], [8.003, 5.812, 13.0], [8.006, 7.073, 15.088], [2.003, 8.517, 14.956], [2.002, 10.062, 13.046], [3.992, 0.047, 0.992], [3.994, 1.56, 2.96], [5.998, 2.974, 3.016], [5.962, 4.289, 0.957], [3.994, 0.149, 4.989], [3.994, 1.573, 6.994], [5.995, 2.984, 7.036], [5.99, 4.382, 5.022], [3.998, 0.153, 8.998], [4.004, 1.55, 11.014], [5.997, 2.971, 11.052], [5.994, 4.388, 9.045], [4.001, 0.176, 13.043], [3.965, 1.474, 15.129], [5.998, 2.852, 14.995], [5.997, 4.396, 13.059], [3.991, 5.661, 1.271], [3.993, 7.261, 3.091], [5.982, 8.668, 3.059], [6.013, 9.929, 0.977], [3.993, 5.797, 5.043], [3.994, 7.204, 7.036], [5.992, 8.613, 7.032], [5.994, 10.041, 5.06], [3.996, 5.798, 9.026], [4.005, 7.219, 11.003], [5.995, 8.639, 10.996], [5.996, 10.04, 9.006], [3.992, 5.812, 12.987], [3.99, 7.076, 15.057], [5.999, 8.438, 14.805], [5.999, 10.054, 12.985], [0.185, 0.002, 16.971], [0.021, 1.454, 18.842], [1.995, 2.741, 18.91], [2.002, 4.143, 16.972], [7.979, 0.046, 20.654], [0.013, 1.389, 22.857], [2.123, 2.881, 22.841], [1.994, 4.104, 20.829], [0.004, 5.529, 16.951], [0.025, 6.767, 18.974], [2.008, 8.115, 18.78], [2.01, 9.736, 17.015], [0.022, 5.437, 20.911], [0.054, 6.782, 22.887], [1.849, 8.336, 22.966], [1.998, 9.761, 20.801], [3.837, 0.031, 17.055], [3.972, 1.434, 18.986], [5.991, 2.712, 18.912], [5.997, 4.134, 16.999], [3.974, 0.151, 20.943], [3.967, 1.432, 22.911], [5.855, 2.848, 22.852], [5.992, 4.107, 20.837], [4.004, 5.503, 16.875], [3.962, 6.756, 18.862], [5.976, 7.96, 18.895], [5.999, 9.793, 17.038], [3.975, 5.355, 20.713], [3.98, 6.828, 22.845], [6.191, 8.182, 22.826], [5.967, 9.759, 20.792], [0.148, -0.125, 24.972], [0.018, 1.434, 26.723], [1.989, 2.733, 26.743], [1.999, 4.113, 24.842], [7.967, 0.009, 28.53], [-0.009, 1.453, 30.701], [2.167, 2.934, 30.719], [1.992, 4.093, 28.657], [0.007, 5.422, 24.829], [0.025, 6.786, 26.753], [2.012, 8.15, 26.608], [2.005, 9.749, 24.838], [0.008, 5.422, 28.704], [-0.001, 6.839, 30.689], [1.8, 8.387, 30.857], [1.991, 9.743, 28.639], [3.857, -0.013, 24.821], [3.967, 1.412, 26.733], [5.992, 2.7, 26.71], [5.999, 4.11, 24.834], [3.978, 0.106, 28.7], [3.991, 1.399, 30.679], [5.81, 2.946, 30.695], [5.986, 4.098, 28.619], [4.004, 5.338, 24.948], [3.96, 6.782, 26.763], [5.972, 8.002, 26.778], [5.985, 9.746, 24.86], [3.977, 5.344, 28.602], [3.993, 6.933, 30.705], [6.193, 8.37, 30.913], [5.969, 9.732, 28.714]]}, "run_times": ["r²SCAN+rVV10 relaxation of a strained layer in VASP, 2 runs (4 to 32 atoms): 65 to 2,849 s each on 16 vCPUs (AMD EPYC, Intel Xeon).", "r²SCAN and HSE06 levels of a strained layer in VASP, 2 runs (4 to 32 atoms): 246 to 1,948 s each on 16 vCPUs (AMD EPYC, Intel Xeon).", "r²SCAN levels of a strained layer, without and with spin–orbit coupling, in VASP, 2 runs (4 to 32 atoms): 62 to 786 s each on 16 vCPUs (AMD EPYC, Intel Xeon).", "r²SCAN relaxation of the superlattice in VASP (128 atoms): 3,597 s on 60 vCPUs (AMD EPYC)."]}